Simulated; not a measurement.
{"formula": "Ba2RhAuN", "space_group": "P4/mmm", "property": "orbital make-up of the electronic states", "method": {"name": "r²SCAN+rVV10, with Löwdin's projections of the states", "program": "our DFT code", "known_error": "In our tests on 61 crystals, our DFT code and VASP agreed within 0.05 eV on a centre and 1 point on a share nine times in ten, but another choice of orbitals often changes a share by 10 to 60% of itself, and typically moves a centre by 0.1 eV, or by 0.3 for an early metal's d and 0.7 for a metal's p."}, "notes": ["Our DFT code projects the states on free atoms' orbitals, made orthogonal by Löwdin's method, and our own script averages over energy, so counts and shares are approximate.", "A shell's centre is the mean energy of the middle 80% of its filled states, over all its element's atoms, and its marks are the means around their 10% and 90% points. Its count includes its share of the bonds, so a formally empty shell has one too.", "What a shell has below the lowest energy that is counted, as in the 2s bands of N, O and F, is left out, so its count can be short.", "Energies are from the Fermi level, and states are counted down to −12 eV, or −17 for Ba 5p. A shell may have gaps between its marks, so its centre is a mean and needn't be a level. Weight in a distant band can pull a mark far out, and the centre too.", "Densities of states are of both spins, and are converged to about 5%, except beside narrow peaks and in dips. Those at the Fermi level are averaged over about 0.1 eV, so beside a steep edge they take in its tail.", "The rest of the states lies in shells that aren't named, such as most elements' outer s, or in no orbital, as between the atoms. Most metals' empty p shells aren't projected on, so their neighbours' counts and shares take in part of that weight.", "The empty d shell of Ba is projected on for the shares, and not for the counts.", "The d shell of Ba is wide enough to take in part of the neighbours' states, so its weight at the Fermi level can be too high.", "These states are calculated without spin–orbit coupling, which would split Au 5d and Ba 5p."], "structure": {"cell": {"a": 5.683, "c": 3.787}, "sites": [["Ba", "2e", 0, 0.5, 0.5], ["Rh", "1a", 0, 0, 0], ["Au", "1c", 0.5, 0.5, 0], ["N", "1b", 0, 0, 0.5]], "relaxed_in": "r²SCAN+rVV10", "starting_structure": "a calculated one from the Open Quantum Materials Database"}, "values": {"filled_shells": {"Ba 5p": {"electrons_per_atom": 6.0, "centre_eV": -13.7, "lower_mark_eV": -14.3, "upper_mark_eV": -12.9}, "Rh 4d": {"electrons_per_atom": 8.1, "centre_eV": -2.61, "lower_mark_eV": -5.2, "upper_mark_eV": -1.4}, "Au 5d": {"electrons_per_atom": 9.8, "centre_eV": -4.54, "lower_mark_eV": -4.8, "upper_mark_eV": -4.3}, "N 2p": {"electrons_per_atom": 4.2, "centre_eV": -4.0, "lower_mark_eV": -6.3, "upper_mark_eV": -1.3}}, "states_at_the_fermi_level_per_eV_per_atom": 0.39, "mean_states_per_eV_per_atom_in_ranges_from_the_fermi_level": {"−1.5 to 0 eV": 0.28, "−0.3 to 0 eV": 0.37, "0 to 0.3 eV": 0.39, "0 to 1.5 eV": 0.61}, "shares_at_the_fermi_level_percent": {"Ba 5d": 47, "Rh 4d": 22, "N 2p": 12, "Au 5d": 1, "the rest": 18}, "states_at_the_fermi_level_per_eV_per_atom_of_its_element": {"Ba 5d": 0.46, "Rh 4d": 0.42, "Au 5d": 0.029, "N 2p": 0.24}}, "ground_state": {"method": "r²SCAN+rVV10", "program": "our DFT code", "energy_above_hull_meV_per_atom": 0, "magnetic_order": "none"}, "notes_on_the_results": {"notes": ["Within 1.5 eV of the Fermi level the density of states, per eV and atom and averaged over about 0.1 eV, is highest (0.93) at +1.10 eV. Within 1.5 eV of the Fermi level it is lowest (0.19) at −1.00 eV."]}, "run_times": {"this_property": ["Our DFT code, r²SCAN+rVV10 single point with density of states, 2 runs (5 atoms, 324 k-points, 2,448-point k-mesh for the density of states): 37 to 38 s each on 4 vCPUs (AMD EPYC).", "Of these, the runs added for the analysis of the shells (methods run: r²SCAN+rVV10) used 2.5 vCPU-minutes.", "Of these, the runs added for the analysis of the Fermi level (methods run: r²SCAN+rVV10) used 2.5 vCPU-minutes.", "A calculation may also rest on runs that weren't added for it."]}}